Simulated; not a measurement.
{"formula": "CaCu9Sn2", "space_group": "P4/mbm", "property": "electric field gradients and quadrupole couplings", "method": {"name": "r²SCAN", "program": "dft", "known_error": "In our tests on 74 crystals, 83 quadrupole couplings of various elements lay typically 10% from the measured ones, and within 25% four times in five, though small ones can be far off."}, "notes": ["The gradients are for atoms at rest. Vzz is the tensor's principal value of largest size. A coupling is the size of eQVzz/h, for the isotope's tabulated quadrupole moment Q (Stone, IAEA, INDC(NDS)-0833, 2021). A site's number counts its element's sites in the structure's order.", "Spin–orbit coupling is left out, which can move the gradients at and beside Sn. In our tests it moved some heavy elements' by next to nothing, and Bi's in Bi₂Se₃ by over half."], "caution": "Some of these results are doubtful; see the notes after them.", "values": {"sites": {"Ca": {"Vzz_1e21_V_per_m2": -1.35, "asymmetry": 0.0, "isotope": "43Ca", "quadrupole_coupling_size_MHz": 1.33, "highest_NQR_line_MHz": 0.285}, "Cu1": {"Vzz_1e21_V_per_m2": -4.22, "asymmetry": 0.25, "Vzz_axis": "at right angles to c", "isotope": "63Cu", "quadrupole_coupling_size_MHz": 22.5, "highest_NQR_line_MHz": 11.3}, "Cu2": {"Vzz_1e21_V_per_m2": -4.02, "asymmetry": 0.47, "Vzz_axis": "at right angles to c", "isotope": "63Cu", "quadrupole_coupling_size_MHz": 21.4, "highest_NQR_line_MHz": 11.1}, "Cu3": {"Vzz_1e21_V_per_m2": -2.26, "asymmetry": 0.15, "Vzz_axis": "towards a neighbouring Cu", "isotope": "63Cu", "quadrupole_coupling_size_MHz": 12.0, "highest_NQR_line_MHz": 6.04}, "Sn": {"Vzz_1e21_V_per_m2": -4.84, "asymmetry": 0.72}}}, "structure": {"cell": {"a": 8.365, "c": 5.008}, "sites": [["Ca", "2a", 0, 0, 0], ["Cu", "2c", 0, 0.5, 0.5], ["Cu", "8j", 0.0681, 0.2047, 0.5], ["Cu", "8k", 0.1721, 0.6721, 0.246], ["Sn", "4g", 0.3716, 0.8716, 0]], "relaxed_in": "r²SCAN", "starting_structure": "a calculated one from the Alexandria database"}, "ground_state": {"method": "r²SCAN", "program": "dft", "energy_above_hull_meV_per_atom": 41, "magnetic_order": "none"}, "notes_on_the_results": {"notes": ["By Löwdin's projections, Cu1's d orbitals hold 9.80 electrons, and dxy + dx²−y² − (dxz + dyz)/2 − dz² is −0.01, with z along the axis of Vzz; Cu2's d orbitals hold 9.79 electrons, and dxy + dx²−y² − (dxz + dyz)/2 − dz² is +0.01, with z along the axis of Vzz; Cu3's d orbitals hold 9.77 electrons, and dxy + dx²−y² − (dxz + dyz)/2 − dz² is 0.00, with z along the axis of Vzz. These counts move charge from anions to cations, so they compare only between sites with like neighbours, and to about 0.03 electron. A positive imbalance makes Vzz more positive, but uneven p orbitals, which aren't counted, often outweigh it.", "At Ca and Sn, a coarser mesh of k-points may change the gradient by up to a quarter, or by 0.04 × 10²¹ V/m² where it is small."]}, "run_times": {"this_property": ["r²SCAN single point with electric field gradients, 2 runs (24 atoms): 37 s (250 k-points) and 2.1 min (512 k-points) on 16 vCPUs (Intel Xeon).", "r²SCAN single point (24 atoms, 250 k-points): 35 s on 16 vCPUs (Intel Xeon).", "Together these used 53 vCPU-minutes."]}}